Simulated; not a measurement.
{"formula": "La2RhIn6Sn2", "space_group": "P4/mmm", "property": "relaxed structure and formation energy", "method": {"name": "r²SCAN", "program": "dft", "known_error": "On alloys and other crystals with few anions or none in our tests, it missed measured formation enthalpies by 0.05 eV per atom and volumes by 1.5% on average. Its competing phases and elements may have used any of our builds. Put on one zero, their energies agreed within 0.13 meV per atom in nine of ten, but about one magnetic run in fifty ended in another state."}, "notes": ["A learned potential took the relaxation's first steps, and DFT finished it. No distortion of lower symmetry was looked for, except any that an order of spins or orbitals brings, so the crystal may be unstable against one.", "The values with spin–orbit coupling rest on a further run, with no atom moved. All the others leave it out.", "The hull is built from a list of measured and predicted phases of these elements, in the same method. Most of those were relaxed by a learned potential and then loosely by DFT, which in a few left the potential's cell as it was.", "In our tests the cohesive energies of 22 transition metals missed by 0.4 eV per atom on average, and a compound carries its elements' errors in proportion.", "The states at the Fermi level are averaged over about 0.1 eV.", "A label such as In1 counts that element's sites, in the structure's order.", "Our list of phases has no other structure of this formula, so none was compared.", "r²SCAN puts grey tin, the reference for Sn, about 0.1 eV per atom too far below white tin, the metal (against the real difference in Mehl et al., arXiv:2010.07168). So a metal's formation energy can be about 0.1 eV too high for each Sn atom, as our fit to measured intermetallics also finds, with a wide scatter. That changes its energy above the hull only where elemental Sn is a competing phase."], "structure": {"cell": {"a": 4.717, "c": 12.569}, "sites": [["La", "2g", 0, 0, 0.305], ["Rh", "1a", 0, 0, 0], ["In", "2e", 0, 0.5, 0.5], ["In", "4i", 0, 0.5, 0.1164], ["Sn", "2h", 0.5, 0.5, 0.3047]], "relaxed_in": "r²SCAN", "before_relaxation": {"source": "a calculated one, made by putting other elements into a structure from the Materials Project or the Crystallography Open Database and relaxing it with the learned potential PET-OMat", "space_group": "P4/mmm", "cell": {"a": 4.74, "c": 12.603}, "sites": [["La", "2g", 0, 0, 0.3057], ["Rh", "1a", 0, 0, 0], ["In", "2e", 0, 0.5, 0.5], ["In", "4i", 0, 0.5, 0.1178], ["Sn", "2h", 0.5, 0.5, 0.3059]]}}, "values": {"formation_energy_eV_per_atom": -0.584, "energy_above_hull_meV_per_atom": 2, "cohesive_energy_eV_per_atom": 3.69, "band_gap_eV": 0.0, "states_at_fermi_level_per_eV_per_atom": 0.38, "unenhanced_sommerfeld_coefficient_mJ_per_K2_per_mol_of_atoms": 0.9, "density_g_per_cm3": 7.76, "volume_Å3_per_atom": 25.42, "magnetic_order": "none", "formation_energy_with_spin_orbit_eV_per_atom": -0.587, "band_gap_with_spin_orbit_eV": 0.0, "states_at_fermi_level_with_spin_orbit_per_eV_per_atom": 0.38, "dimensions_of_bonding": 3, "is_polar": false, "nearest_neighbours_Å": {"Rh–In": 2.78, "In–In": 2.93, "La–Sn": 3.34}, "neighbours": {"La": "4 Sn at 3.34 Å and 8 In (4 at 3.34 and 4 at 3.40 Å)", "Rh": "8 In at 2.78 Å [cube]", "In1": "4 In at 3.34 Å, 4 La at 3.40 Å and 4 Sn at 3.40 Å [cuboctahedron]", "In2": "2 Rh at 2.78 Å, 5 In (1 at 2.93 and 4 at 3.34 Å), 2 Sn at 3.34 Å and 2 La at 3.34 Å", "Sn": "4 La at 3.34 Å and 8 In (4 at 3.34 and 4 at 3.40 Å) [cuboctahedron]"}, "shortest_distances_of_other_pairs_Å": {"La–Rh": 3.83}, "lowest_mixture_of_other_formulas": [{"formula": "LaRhIn5", "space_group": "P4/mmm", "share_of_atoms": 0.636, "formation_energy_eV_per_atom": -0.582, "structure_is_from": "the Materials Project"}, {"formula": "LaInSn2", "space_group": "P4/mmm", "share_of_atoms": 0.364, "formation_energy_eV_per_atom": -0.595, "structure_is_from": "OQMD"}], "energy_above_that_mixture_meV_per_atom": 2}, "notes_on_the_results": {"notes": ["The formation energy is relative to double hcp La, fcc Rh, tetragonal In and grey Sn.", "No moments survive from a start with parallel spins."]}, "run_times": {"relaxation_and_ground_state": ["The learned potential PET-MAD, first guess at the structure, which DFT may not use (11 atoms): 15 s on 4 vCPUs (AMD EPYC).", "r²SCAN single point, 4 runs (11 atoms): from 12 s (128 k-points, light settings) to 20 s (324 k-points) on 4 vCPUs (AMD EPYC), summing to 62 s.", "r²SCAN relaxation, 2 runs (11 atoms, 4 steps): 9 s (128 k-points) and 13 s (324 k-points) on 16 vCPUs (AMD EPYC).", "r²SCAN single point with band energies (11 atoms, 196 k-points, bands at 102 k-points): 14 s on 16 vCPUs (AMD EPYC).", "r²SCAN single point with density of states (11 atoms, 72 k-points, 576-point k-mesh for the density of states): 20 s on 4 vCPUs (AMD EPYC).", "r²SCAN+SOC single point with density of states (11 atoms, 72 k-points, 576-point k-mesh for the density of states): 23 s on 16 vCPUs (AMD EPYC).", "Together these used 22 vCPU-minutes."]}}